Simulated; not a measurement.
{"formula": "InN", "space_group": "Fm-3m", "property": "Seebeck coefficient against doping and temperature", "of": {"carriers": "holes"}, "method": {"name": "Boltzmann equation at a constant relaxation time, on HSE06's bands with spin–orbit coupling, as our own script fitted them to its levels and r²SCAN's", "program": "The DFT code and BoltzTraP2 26.3.1", "known_error": "In our tests on 16 doped crystals with gaps under 1 eV in r²SCAN, it missed 66 measured coefficients by 20 μV/K in the median, and nine in ten by under 70."}, "notes": ["BoltzTraP2 interpolated the bands from 490 k-points that symmetry leaves distinct, and misses further points near the edges by about 1 meV.", "Each mass is that of one parabolic band with as many holes and the same conductivity or Seebeck coefficient. Those are of the holes alone, and count the undoped crystal's own among them.", "While one sign of carrier conducts, the coefficient depends on how the relaxation time changes with energy, and not on its length. The second set of values has scattering in proportion to the density of states, which in doped crystals missed measurements by more, nearly always falling short, and sometimes had the wrong sign.", "Doping only moves the Fermi level in the static crystal's bands, which is crude at 10²¹ per cm³. Phonon drag and polarons are left out, and whether the crystal can be so doped or so heated isn't calculated.", "The remaining notes are on the crystal's structure and ground state.", "A real form can lie above another if it is made at high pressure or temperature. DFT can also misrank two forms, as r²SCAN puts rutile above anatase, and hcp Co above bcc."], "caution": "Some of these results are doubtful; see the notes after them.", "values": {"net_doping_per_cm3": [1e+18, 1e+19, 1e+20, 1e+21], "seebeck_coefficient_microvolt_per_K": {"300 K": [771, 573, 374, 176], "600 K": [826, 629, 430, 232], "900 K": [558, 657, 463, 264]}, "seebeck_coefficient_with_scattering_by_density_of_states_microvolt_per_K": {"300 K": [764, 565, 368, 173], "600 K": [630, 624, 428, 230], "900 K": [-524, -105, 445, 263]}, "conductivity_over_relaxation_time_1e18_per_ohm_m_s": {"300 K": [0.053, 0.53, 5.3, 52], "600 K": [0.051, 0.51, 5.1, 50], "900 K": [0.066, 0.49, 4.9, 49]}, "undoped_seebeck_coefficient_microvolt_per_K": {"600 K": -387, "900 K": -213}, "undoped_seebeck_coefficient_with_scattering_by_density_of_states_microvolt_per_K": {"600 K": -672, "900 K": -413}, "undoped_conductivity_over_relaxation_time_1e18_per_ohm_m_s": {"600 K": 0.0019, "900 K": 0.069}, "undoped_carriers_of_each_sign_per_cm3": {"600 K": 6500000000000000.0, "900 K": 2.5e+17}, "fermi_level_below_the_valence_band_top_eV": {"300 K": [-0.17, -0.11, -0.05, 0.02], "600 K": [-0.39, -0.27, -0.15, -0.02], "900 K": [-0.61, -0.44, -0.26, -0.07]}, "conductivity_mass_in_electron_masses": {"300 K": [0.54, 0.54, 0.54, 0.54], "600 K": [0.55, 0.55, 0.55, 0.56], "900 K": [0.57, 0.57, 0.57, 0.58]}, "seebeck_mass_in_electron_masses": {"300 K": [8.6, 8.6, 8.5, 7.7], "600 K": [6.6, 6.6, 6.6, 6.3], "900 K": [5.7, 5.7, 5.7, 5.5]}, "highest_power_factor_over_relaxation_time_1e10_W_per_m_K2_s": {"300 K": 160, "600 K": 270, "900 K": 340}, "doping_at_that_power_factor_per_cm3": {"300 K": 1e+21, "600 K": 1e+21, "900 K": 1e+21}, "seebeck_coefficient_at_that_power_factor_microvolt_per_K": {"300 K": 176, "600 K": 232, "900 K": 264}, "gap_of_these_bands_eV": 0.96}, "structure": {"cell": {"a": 4.655}, "sites": [["In", "4a", 0, 0, 0], ["N", "4b", 0.5, 0.5, 0.5]], "relaxed_in": "r²SCAN", "starting_structure": "a calculated one from the Materials Project"}, "ground_state": {"method": "r²SCAN", "program": "dft", "energy_above_hull_meV_per_atom": 169, "magnetic_order": "none"}, "notes_on_the_results": {"notes": ["The bands are r²SCAN's, corrected by a fit to HSE06's own levels at 68 k-points. Near the edges the fit misses a point that is left out of it by about 2 meV, on average.", "The bands have a gap of 0.96 eV, against a gap of 0.41 eV in r²SCAN with spin–orbit coupling.", "Within 0.3 eV of their top, the valence bands have maxima at L (one valley) and at L (4 valleys, 0.02 eV lower). Valleys with a barrier of under 15 meV between them count as one.", "The undoped crystal's own electrons and holes change the coefficient by 10 μV/K or more up to 10¹⁸ per cm³ at 900 K, and the second set's often at heavier doping and lower temperature too. Those values hang on the gap, and on giving electrons and holes the same relaxation time.", "The undoped values hang on the gap, and the coefficient above all on the assumption that electrons and holes have the same relaxation time. At 600 K they hold only for a perfect crystal, since a real one's defects can outnumber so few carriers. At 600 K the coefficient can be tens of μV/K off, since the sums count no state over 18 kT from the Fermi level. At 300 K the gap is too wide for the sums to give them.", "The highest power factor is sought among the dopings of 10¹⁷ to 10²¹ per cm³ that give the coefficient the carriers' own sign, and leave the Fermi level within 0.5 eV of the gap. At 300, 600 and 900 K it is still rising at one of those limits.", "The remaining notes are on the crystal's structure and ground state.", "The crystal lies 169 meV per atom above another structure of this formula, a measured one (COD 1010169) in space group P6_3mc.", "In r²SCAN, a gap as narrow as this crystal's is often half the real one, or less."]}, "run_times": {"this_property": ["r²SCAN+SOC single point with band energies, 8 runs (2 atoms, 9×9×9 k-mesh): from 2 s (bands at 12 k-points) to 7 s (bands at 253 k-points) on 4 vCPUs, summing to 33 s.", "Gaussian-process model of a hybrid's correction to the bands, 3 runs: 2 s each on 4 vCPUs (AMD EPYC), summing to 6 s.", "HSE06+SOC single point with band energies, 2 runs (2 atoms, 7×7×7 k-mesh, light settings): 5 s (bands at 20 k-points) and 11 s (bands at 28 k-points) on 16 vCPUs (Intel Xeon).", "BoltzTraP2, band interpolation and Boltzmann transport (2 atoms, 4 bands, 490 irreducible k-points): 48 s on 4 vCPUs (AMD EPYC).", "BoltzTraP2, band interpolation and search for valleys (2 atoms, 4 bands, 490 irreducible k-points): 50 s on 4 vCPUs (AMD EPYC).", "Together these used 13 vCPU-minutes."]}}